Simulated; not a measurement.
{"formula": "Pd3PtAs2", "space_group": "Cmc2_1", "property": "band gap", "method": {"name": "HSE06, without phonons or spin–orbit coupling, but for the values that name the coupling", "program": "dft", "known_error": "In our tests HSE06 closed several narrow gaps, of up to 0.3 eV, and an optical one of 0.75 eV. A zero can also be false where the real crystal has a lower symmetry."}, "values": {"band_gap_eV": 0.0, "band_gap_with_spin_orbit_eV": 0.0}, "structure": {"cell": {"a": 3.551, "b": 16.859, "c": 6.386}, "sites": [["Pd", "4a", 0, 0.0415, 0], ["Pd", "4a", 0, 0.1609, 0.3682], ["Pd", "4a", 0, 0.4181, 0.159], ["Pt", "4a", 0, 0.319, 0.5218], ["As", "4a", 0, 0.1982, 0.7562], ["As", "4a", 0, 0.4412, 0.7806]], "relaxed_in": "r²SCAN", "starting_structure": "a calculated one, made by putting other elements into a structure from the Materials Project or the Crystallography Open Database and relaxing it with the learned potential PET-OMat"}, "ground_state": {"method": "r²SCAN", "program": "dft", "energy_above_hull_meV_per_atom": 37, "band_gap_eV": 0.0, "band_gap_with_spin_orbit_eV": 0.0, "magnetic_order": "none"}, "notes_on_the_results": {"notes": ["When HSE06 is made self-consistent with spin–orbit coupling, there is still no gap."]}, "run_times": {"this_property": ["HSE06 single point with band energies (12 atoms, 135 k-points, bands at 13 k-points): 2.5 min on 16 vCPUs (Intel Xeon).", "r²SCAN+SOC single point with band energies (12 atoms, 144 k-points, with a search for the band edges over many further k-points): 67 s on 16 vCPUs (Intel Xeon).", "HSE06+SOC single point with band energies (12 atoms, 135 k-points, bands at 5 k-points): 17 min on 32 vCPUs (Intel Xeon).", "Together these used 10 vCPU-hours."]}}